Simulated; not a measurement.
{"material": "amorphous SiO₂/largely crystalline HfO₂ with an oxide layer of 75% Ge and 25% Ca", "family": "dipole layers between amorphous silica and largely crystalline hafnia", "design": {"dopant": "Ge", "codopant": "Ca", "share": 25}, "added_cations_1e14_per_cm2": {"Ca": 1.81, "Ge": 5.44}, "method": "Learned potentials made this structure. NEP89 quenched the two films, and PET-MAD relaxed them, and then, with every mass set to 25 u, melted the middle of the stack at 5000 K, held it at 3200 K for 4.5 ps, cooled it to 1400 K in 9 ps and then to 100 K, and relaxed it. r²SCAN at 500 eV (PAW, Γ point, dipole correction) then relaxed it for up to 12 steps, towards 0.12 eV/Å. Atoms tagged 0 stayed where the potentials put them, and those tagged 2 moved as one body. The undoped stacks' and crystalline oxides' values were calculated beforehand in the DFT code, with the same PAW files. A threshold shift is the vacuum step of a blank, which is the same stack with a layer of HfO₂, less this stack's.", "check_against_measurements": "This method missed its check: for six elements, differences between mean shifts were 0.32 V off, where 0.25 was allowed and predicting no change gives 0.44. That supports a large change's direction, and not its size. The other quantities are unchecked. No measured shift was compared for Ca. No measured shift was compared for Ge.", "limits": "There is no silicon channel, gate metal or fixed charge, and the layer was put at the interface by hand. The potentials have no explicit long-range electrostatics. PET-MAD's energies favour large dipoles more than r²SCAN's do, so it probably exaggerates differences between layers. The slab's free faces can set its gap. The melt's height is fixed by an assumed volume for each oxide, which the added thickness mostly repeats.", "note": "This is one small glass. Its step scatters from glass to glass by 0.6 to 1.2 V, depending on the layer, so only the mean of many is a prediction. A state's shares are as the DFT code divides it among the atoms, and another division would give other shares.", "zero_of_the_shifts": "The blank only adds HfO₂ to HfO₂, which should shift nothing, yet its vacuum step lies 0.26 ± 0.05 V from that of the stack with no layer, for an unknown cause. So the zero of these shifts is unsure by about that much, and those from the blank were mostly more negative than the measured ones. This layer's mean shift is negative from the blank and positive from the stack with no layer, so the calculation doesn't show which way it moves a threshold.", "threshold_shift_of_all_cells_V": {"mean": -0.26, "standard_error": 0.087, "cells": 128, "mean_from_the_stack_with_no_layer": 0.005}, "r2SCAN": {"vacuum_step_hafnia_less_silica_eV": -2.436, "slab_gap_eV": 2.514, "highest_filled_state_shares": {"O": 0.94, "Si": 0.04, "Hf": 0.0, "Ca": 0.02, "Ge": 0.0}, "lowest_empty_state_shares": {"O": 0.4, "Si": 0.0, "Hf": 0.6, "Ca": 0.0, "Ge": 0.0}, "threshold_shift_V": 1.486, "largest_force_left_eV_per_angstrom": 0.046, "dopants": {"Ca": {"effective_coordination_number": 3.39, "oxygen_bond_angstrom": 2.286, "share_of_its_oxygens_on_Si": 0.5, "share_of_its_oxygens_on_Hf": 0.5}, "Ge": {"effective_coordination_number": 4.38, "oxygen_bond_angstrom": 1.784, "share_of_its_oxygens_on_Si": 0.29, "share_of_its_oxygens_on_Hf": 0.67}}, "Si_O_Si_bridges": 42, "oxygens_on_one_Si": 12, "O_O_bonds": 0}, "structure_from_the_learned_potentials": {"cell_angstrom": [10.5, 10.5, 29.0], "elements": "O O O O Si O O Si O O O Si O O Si O O Si O O O O O O O O O O Si O Si O Si O O Si O Si O O O O Si O Si O O Si O O Si Si Si O O Si O O O O O Si Si O Si Si O Si Si Si O O O O O O O O O O Hf Hf Hf Hf Hf O Hf O O Hf Hf O O O O O O O O Hf O O O Hf Hf O Hf O O Hf Hf O Hf O O Hf O O O O O O Hf O O Hf Hf Hf O O Hf Hf Hf O Hf O O O O O O O O O O O O O O Ca O O Ge Ge O O Ca Ge Ge O Ge O O Ge O O", "tags": "0100001010110000100011001011011001110111011010101010100011111110001101102121212122212111221212222211221212211112222121111221121121112222111112211111111111111111111111", "positions_angstrom": [[1.927, 1.31, 7.752], [9.054, 3.993, 14.556], [3.949, 4.829, 5.98], [0.362, 1.265, 5.631], [1.901, 1.433, 6.119], [4.692, 8.739, 5.496], [7.372, 5.766, 14.278], [2.369, 4.428, 6.11], [3.975, 0.163, 12.014], [0.579, 6.617, 7.554], [3.029, 6.734, 12.805], [4.559, 6.368, 13.071], [9.398, 4.539, 7.331], [5.057, 4.369, 8.181], [8.849, 8.543, 6.176], [2.846, 0.21, 5.604], [2.131, 9.168, 13.159], [0.757, 1.27, 8.868], [10.086, 7.746, 5.455], [2.122, 8.178, 5.975], [0.673, 7.192, 12.017], [7.507, 3.472, 12.562], [7.41, 8.107, 5.543], [7.438, 3.297, 8.557], [8.035, 1.074, 14.622], [5.612, 6.641, 6.79], [4.717, 7.866, 9.588], [5.525, 7.302, 12.117], [5.364, 5.053, 6.75], [0.385, 3.451, 12.126], [3.868, 3.607, 11.97], [6.166, 9.104, 7.614], [8.04, 3.655, 7.08], [2.649, 4.169, 11.035], [0.342, 4.983, 9.719], [8.297, 7.298, 9.024], [9.86, 1.13, 8.063], [2.704, 0.177, 13.042], [3.253, 3.0, 13.345], [0.93, 2.59, 9.733], [2.357, 2.89, 5.557], [9.487, 7.268, 10.124], [8.221, 4.706, 13.316], [6.804, 4.389, 6.269], [1.078, 3.846, 10.688], [1.598, 4.3, 7.566], [7.149, 7.948, 10.016], [5.981, 8.136, 6.307], [6.728, 0.751, 11.675], [1.528, 5.65, 5.356], [5.151, 0.876, 11.137], [9.491, 1.085, 6.476], [6.517, 4.664, 9.019], [8.904, 10.156, 6.024], [3.611, 9.394, 7.802], [0.962, 7.053, 6.037], [4.767, 4.848, 12.582], [7.61, 5.884, 8.551], [5.983, 5.486, 10.327], [0.64, 0.027, 9.863], [4.729, 2.489, 11.09], [9.578, 7.09, 11.768], [5.821, 7.126, 10.526], [8.875, 8.168, 7.75], [4.966, 9.235, 8.693], [0.256, 5.11, 8.069], [8.99, 5.646, 12.234], [0.195, 2.005, 12.918], [3.306, 9.262, 6.203], [1.738, 7.618, 13.136], [5.187, 0.027, 9.703], [8.444, 2.309, 6.256], [2.565, 6.537, 23.582], [6.055, 8.938, 15.947], [2.561, 1.288, 23.585], [1.061, 5.244, 18.175], [6.063, 8.977, 23.641], [1.266, 2.999, 18.806], [4.31, 1.327, 21.631], [9.532, 3.926, 17.123], [9.564, 5.166, 22.111], [4.313, 2.58, 23.215], [0.814, 7.829, 23.213], [9.177, 2.172, 15.794], [7.812, 7.83, 23.212], [0.955, 10.095, 18.198], [0.858, 6.881, 19.451], [9.464, 0.077, 19.967], [7.812, 1.33, 21.63], [0.813, 2.579, 23.214], [0.646, 1.166, 19.44], [2.564, 8.978, 23.644], [2.563, 0.469, 19.97], [0.815, 4.051, 21.825], [0.809, 1.328, 21.629], [2.564, 3.728, 23.642], [9.562, 6.534, 23.583], [7.81, 6.579, 21.628], [6.961, 5.52, 17.729], [8.122, 5.101, 16.084], [6.061, 6.536, 23.583], [9.563, 3.725, 23.636], [6.049, 7.91, 19.695], [2.566, 10.416, 22.116], [9.379, 9.541, 17.963], [6.063, 1.287, 23.585], [6.063, 5.166, 22.112], [1.183, 7.662, 17.459], [9.561, 5.384, 19.787], [7.686, 6.663, 19.368], [4.424, 1.258, 19.545], [7.813, 9.302, 21.825], [6.063, 10.416, 22.115], [9.564, 8.974, 23.636], [6.064, 3.728, 23.64], [7.867, 1.443, 19.451], [4.311, 6.577, 21.626], [3.047, 8.815, 15.925], [7.813, 8.098, 17.897], [3.984, 5.23, 17.883], [6.02, 5.403, 20.024], [4.313, 4.05, 21.825], [4.313, 7.828, 23.213], [9.701, 1.239, 17.593], [7.588, 0.108, 17.922], [7.814, 2.58, 23.213], [6.119, 9.233, 18.13], [5.568, 3.74, 17.498], [4.313, 9.3, 21.826], [2.675, 5.327, 20.05], [4.433, 6.594, 19.468], [2.686, 9.144, 17.882], [9.565, 10.416, 22.113], [0.817, 9.302, 21.826], [2.564, 5.165, 22.112], [7.813, 4.052, 21.824], [2.667, 7.902, 19.526], [9.456, 2.723, 19.73], [6.126, 0.133, 19.993], [4.552, 7.749, 17.659], [4.339, 10.397, 18.051], [9.563, 1.284, 23.586], [0.812, 6.577, 21.628], [3.784, 2.936, 18.72], [1.442, 1.038, 12.499], [0.196, 2.021, 14.55], [7.152, 3.278, 16.368], [9.819, 9.145, 16.002], [9.715, 7.943, 19.391], [7.923, 8.339, 14.574], [8.873, 8.33, 12.522], [4.399, 2.923, 16.092], [2.606, 4.27, 18.6], [4.577, 8.018, 15.817], [6.226, 2.505, 18.968], [1.158, 7.162, 14.588], [9.32, 10.114, 10.953], [10.194, 4.025, 18.718], [7.409, 1.741, 13.062], [9.377, 6.618, 16.049], [4.245, 2.143, 14.541], [5.736, 1.871, 13.754], [4.836, 6.729, 14.661], [0.265, 7.639, 15.967], [3.277, 0.658, 14.508], [9.263, 1.374, 12.369]]}, "structure_after_r2SCAN": {"cell_angstrom": [10.5, 10.5, 29.0], "elements": "O O O O Si O O Si O O O Si O O Si O O Si O O O O O O O O O O Si O Si O Si O O Si O Si O O O O Si O Si O O Si O O Si Si Si O O Si O O O O O Si Si O Si Si O Si Si Si O O O O O O O O O O Hf Hf Hf Hf Hf O Hf O O Hf Hf O O O O O O O O Hf O O O Hf Hf O Hf O O Hf Hf O Hf O O Hf O O O O O O Hf O O Hf Hf Hf O O Hf Hf Hf O Hf O O O O O O O O O O O O O O Ca O O Ge Ge O O Ca Ge Ge O Ge O O Ge O O", "tags": "0100001010110000100011001011011001110111011010101010100011111110001101102121212122212111221212222211221212211112222121111221121121112222111112211111111111111111111111", "positions_angstrom": [[1.927, 1.31, 7.752], [8.96, 3.817, 14.181], [3.949, 4.829, 5.98], [0.362, 1.265, 5.631], [1.901, 1.433, 6.119], [4.692, 8.739, 5.496], [7.243, 5.547, 13.949], [2.369, 4.428, 6.11], [3.957, 0.118, 11.858], [0.579, 6.617, 7.554], [3.169, 6.865, 12.479], [4.615, 6.328, 12.907], [9.398, 4.539, 7.331], [5.057, 4.369, 8.181], [8.849, 8.543, 6.176], [2.846, 0.21, 5.604], [2.022, 9.175, 12.959], [0.757, 1.27, 8.868], [10.086, 7.746, 5.455], [2.122, 8.178, 5.975], [0.719, 7.068, 11.844], [7.508, 3.402, 12.105], [7.41, 8.107, 5.543], [7.438, 3.297, 8.557], [7.975, 0.9, 14.302], [5.612, 6.641, 6.79], [4.739, 7.898, 9.626], [5.676, 7.29, 12.1], [5.364, 5.053, 6.75], [0.354, 3.465, 12.068], [3.839, 3.592, 11.838], [6.166, 9.104, 7.614], [8.04, 3.655, 7.08], [2.619, 4.172, 10.934], [0.313, 5.006, 9.706], [8.298, 7.274, 8.971], [9.86, 1.13, 8.063], [2.671, 0.154, 12.863], [3.243, 2.998, 13.222], [0.858, 2.608, 9.698], [2.357, 2.89, 5.557], [9.534, 7.276, 9.998], [8.158, 4.607, 12.96], [6.804, 4.389, 6.269], [1.045, 3.862, 10.638], [1.598, 4.3, 7.566], [7.192, 7.964, 9.973], [5.981, 8.136, 6.307], [6.681, 0.672, 11.52], [1.528, 5.65, 5.356], [5.108, 0.876, 10.999], [9.491, 1.085, 6.476], [6.525, 4.66, 9.0], [8.904, 10.156, 6.024], [3.611, 9.394, 7.802], [0.962, 7.053, 6.037], [4.76, 4.815, 12.412], [7.606, 5.875, 8.508], [6.016, 5.508, 10.293], [0.702, 0.007, 9.828], [4.689, 2.474, 10.954], [9.622, 7.077, 11.622], [5.878, 7.14, 10.495], [8.875, 8.168, 7.75], [4.966, 9.235, 8.693], [0.256, 5.11, 8.069], [8.961, 5.645, 12.01], [0.17, 1.963, 12.732], [3.306, 9.262, 6.203], [1.81, 7.59, 12.886], [5.176, 0.084, 9.574], [8.444, 2.309, 6.256], [2.628, 6.342, 23.137], [6.046, 8.889, 15.59], [2.624, 1.093, 23.14], [1.12, 5.111, 17.72], [6.126, 8.782, 23.196], [1.346, 2.846, 18.298], [4.373, 1.132, 21.186], [9.527, 3.789, 16.737], [9.626, 4.971, 21.666], [4.376, 2.386, 22.77], [0.877, 7.634, 22.768], [9.081, 2.068, 15.532], [7.875, 7.635, 22.767], [0.975, 10.059, 17.72], [0.908, 6.718, 19.023], [9.539, -0.092, 19.548], [7.875, 1.135, 21.185], [0.876, 2.384, 22.768], [0.712, 1.055, 19.02], [2.626, 8.783, 23.199], [2.632, 0.267, 19.5], [0.878, 3.856, 21.38], [0.872, 1.134, 21.184], [2.626, 3.534, 23.197], [9.625, 6.339, 23.138], [7.873, 6.385, 21.183], [6.987, 5.436, 17.326], [8.12, 5.037, 15.676], [6.124, 6.341, 23.138], [9.626, 3.53, 23.191], [6.108, 7.722, 19.315], [2.628, 10.221, 21.671], [9.447, 9.346, 17.594], [6.126, 1.092, 23.14], [6.126, 4.971, 21.667], [1.126, 7.64, 17.133], [9.633, 5.222, 19.364], [7.749, 6.522, 18.95], [4.521, 1.127, 19.115], [7.876, 9.108, 21.38], [6.126, 10.221, 21.67], [9.626, 8.779, 23.191], [6.126, 3.533, 23.194], [7.993, 1.294, 18.982], [4.374, 6.382, 21.181], [3.06, 8.767, 15.628], [7.862, 7.954, 17.508], [4.015, 5.13, 17.446], [6.036, 5.179, 19.565], [4.376, 3.856, 21.38], [4.376, 7.633, 22.768], [9.645, 1.152, 17.322], [7.661, -0.068, 17.468], [7.876, 2.386, 22.768], [6.174, 9.098, 17.768], [5.66, 3.67, 17.24], [4.376, 9.106, 21.381], [2.695, 5.179, 19.615], [4.47, 6.448, 19.049], [2.708, 9.09, 17.572], [9.628, 10.221, 21.668], [0.88, 9.107, 21.381], [2.626, 4.971, 21.667], [7.875, 3.857, 21.379], [2.702, 7.76, 19.148], [9.567, 2.6, 19.37], [6.207, -0.054, 19.553], [4.59, 7.653, 17.32], [4.414, 10.292, 17.635], [9.626, 1.089, 23.14], [0.875, 6.382, 21.183], [3.881, 2.886, 18.506], [1.469, 1.081, 12.318], [0.133, 1.886, 14.363], [7.186, 3.144, 16.07], [9.816, 9.01, 15.601], [9.732, 7.77, 19.046], [7.908, 9.094, 14.159], [8.983, 8.364, 12.347], [4.411, 2.808, 15.924], [2.666, 4.138, 18.141], [4.577, 7.954, 15.515], [6.305, 2.315, 18.604], [1.339, 7.029, 14.344], [9.294, 10.062, 10.636], [10.268, 3.884, 18.282], [7.41, 1.735, 12.77], [9.52, 6.375, 15.788], [4.267, 2.1, 14.346], [5.781, 1.991, 13.556], [4.743, 6.547, 14.524], [0.281, 7.51, 15.585], [3.3, 0.616, 14.312], [9.258, 1.335, 12.126]]}, "run_times": ["melt and quench of 2 cells with the learned potential PET-MAD, 64 runs (166 atoms): 2,285 to 4,811 s each on 4 vCPUs (AMD EPYC, Intel Xeon).", "r²SCAN relaxation, 128 runs (166 atoms): 95 to 694 s each on 16 vCPUs (AMD EPYC, Intel Xeon).", "HSE06 single point, 4 runs (166 atoms): 393 to 558 s each on 16 vCPUs (AMD EPYC)."]}